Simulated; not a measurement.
{"material": "amorphous SiO₂/largely crystalline HfO₂ with an oxide layer of 75% Li and 25% Mo", "family": "dipole layers between amorphous silica and largely crystalline hafnia", "design": {"dopant": "Mo", "codopant": "Li", "share": 75}, "added_cations_1e14_per_cm2": {"Li": 5.44, "Mo": 1.81}, "method": "Learned potentials made this structure. NEP89 quenched the two films, and PET-MAD relaxed them, and then, with every mass set to 25 u, melted the middle of the stack at 5000 K, held it at 3200 K for 4.5 ps, cooled it to 1400 K in 9 ps and then to 100 K, and relaxed it. r²SCAN at 500 eV (PAW, Γ point, dipole correction) then relaxed it for up to 12 steps, towards 0.12 eV/Å. Atoms tagged 0 stayed where the potentials put them, and those tagged 2 moved as one body. The undoped stacks' and crystalline oxides' values were calculated beforehand in the DFT code, with the same PAW files. A threshold shift is the vacuum step of a blank, which is the same stack with a layer of HfO₂, less this stack's.", "check_against_measurements": "This method missed its check: for six elements, differences between mean shifts were 0.32 V off, where 0.25 was allowed and predicting no change gives 0.44. That supports a large change's direction, and not its size. The other quantities are unchecked. No measured shift was compared for Li. No measured shift was compared for Mo.", "limits": "There is no silicon channel, gate metal or fixed charge, and the layer was put at the interface by hand. The potentials have no explicit long-range electrostatics. PET-MAD's energies favour large dipoles more than r²SCAN's do, so it probably exaggerates differences between layers. The slab's free faces can set its gap. The melt's height is fixed by an assumed volume for each oxide, which the added thickness mostly repeats.", "note": "This is one small glass. Its step scatters from glass to glass by 0.6 to 1.2 V, depending on the layer, so only the mean of many is a prediction. A state's shares are as the DFT code divides it among the atoms, and another division would give other shares.", "zero_of_the_shifts": "The blank only adds HfO₂ to HfO₂, which should shift nothing, yet its vacuum step lies 0.26 ± 0.05 V from that of the stack with no layer, for an unknown cause. So the zero of these shifts is unsure by about that much, and those from the blank were mostly more negative than the measured ones.", "threshold_shift_of_all_cells_V": {"mean": -0.818, "standard_error": 0.082, "cells": 128, "mean_from_the_stack_with_no_layer": -0.553}, "r2SCAN": {"vacuum_step_hafnia_less_silica_eV": -0.045, "slab_gap_eV": 1.128, "highest_filled_state_shares": {"Si": 0.0, "O": 0.95, "Hf": 0.04, "Li": 0.01, "Mo": 0.0}, "lowest_empty_state_shares": {"Si": 0.01, "O": 0.36, "Hf": 0.0, "Li": 0.02, "Mo": 0.61}, "threshold_shift_V": -2.357, "largest_force_left_eV_per_angstrom": 0.07, "dopants": {"Li": {"effective_coordination_number": 3.1, "oxygen_bond_angstrom": 1.926, "share_of_its_oxygens_on_Si": 0.45, "share_of_its_oxygens_on_Hf": 0.55}, "Mo": {"effective_coordination_number": 3.99, "oxygen_bond_angstrom": 1.807, "share_of_its_oxygens_on_Si": 0.44, "share_of_its_oxygens_on_Hf": 0.44}}, "Si_O_Si_bridges": 43, "oxygens_on_one_Si": 10, "O_O_bonds": 0}, "structure_from_the_learned_potentials": {"cell_angstrom": [10.5, 10.5, 28.0], "elements": "Si O O O O O Si Si Si O O Si O O O O Si O Si O O Si Si O O O Si O O Si O O Si Si O Si O Si O O Si Si Si O O O O O Si O O O O O O O O O Si O O O Si O Si O Si O O O Si O Hf Hf Hf O O O O O O O O O O O O Hf Hf Hf O O Hf Hf Hf O Hf Hf O Hf Hf O O O O O Hf O O O Hf Hf O Hf O O O Hf O Hf O O O O O O O O Hf O O O O O O Hf Hf Hf O Hf O O O O O O O Li Li Li Li O O O Li Li O Mo O O Mo", "tags": "11100010111010010101100000010100011110001100100101010010101101101001010122221122211221111112112221212121112211112111221221111222221221212221112211111111111111111", "positions_angstrom": [[8.427, 5.034, 11.411], [8.811, 5.297, 9.852], [3.904, 0.557, 9.55], [1.648, 9.165, 5.537], [3.771, 7.743, 5.159], [7.476, 1.032, 5.8], [0.276, 2.982, 12.319], [8.667, 5.42, 8.214], [8.676, 6.759, 14.042], [9.465, 3.831, 11.823], [4.232, 4.137, 10.88], [5.131, 8.196, 5.946], [0.975, 2.201, 17.044], [7.151, 5.95, 8.094], [3.136, 3.356, 7.103], [8.659, 6.228, 12.456], [9.757, 3.975, 6.191], [9.939, 10.316, 15.532], [4.71, 3.02, 7.075], [6.412, 1.095, 10.259], [2.048, 4.343, 9.287], [0.182, 9.459, 6.153], [2.316, 7.725, 5.856], [6.136, 0.165, 7.823], [9.752, 8.157, 5.816], [8.655, 4.036, 7.38], [6.038, 0.501, 6.263], [1.64, 2.848, 11.323], [9.465, 2.635, 5.386], [2.552, 4.157, 10.811], [4.958, 1.707, 6.137], [1.26, 6.576, 5.436], [10.224, 6.617, 6.001], [4.37, 8.085, 11.238], [0.898, 3.602, 13.7], [5.193, 5.109, 11.878], [0.542, 9.614, 12.072], [5.891, 5.716, 7.105], [1.317, 1.88, 8.404], [0.708, 3.971, 6.908], [5.3, 1.002, 9.014], [1.971, 9.422, 12.907], [0.189, 0.71, 8.563], [9.818, 6.382, 7.573], [5.643, 1.314, 15.234], [0.458, 9.828, 7.729], [9.933, 0.17, 5.438], [5.099, 6.68, 11.648], [9.016, 1.282, 6.154], [4.987, 9.188, 14.604], [6.062, 6.858, 5.931], [10.258, 0.476, 10.087], [9.345, 1.273, 7.774], [4.539, 5.926, 7.996], [3.679, 7.74, 9.812], [2.402, 7.455, 7.466], [10.166, 1.496, 12.517], [9.585, 5.311, 5.263], [9.839, 0.151, 11.628], [8.202, 10.308, 11.725], [4.741, 8.423, 7.517], [5.642, 9.139, 11.195], [0.062, 8.84, 15.241], [5.104, 2.772, 8.619], [6.526, 0.009, 11.52], [5.697, 9.625, 5.44], [1.774, 3.389, 7.973], [2.24, 5.204, 12.023], [5.662, 4.224, 6.505], [2.518, 5.852, 15.026], [3.788, 7.325, 8.273], [5.697, 0.68, 12.736], [4.452, 4.417, 22.401], [7.952, 9.67, 22.419], [6.202, 1.753, 21.304], [7.952, 0.638, 21.026], [2.615, 7.273, 18.822], [1.497, 8.928, 14.383], [6.204, 8.375, 22.788], [4.453, 3.164, 20.816], [7.956, 8.419, 20.833], [7.998, 1.664, 17.233], [3.088, 0.665, 15.398], [6.2, 5.564, 22.833], [6.199, 0.318, 22.84], [6.255, 1.97, 19.193], [4.432, 4.662, 16.998], [2.91, 5.86, 17.337], [4.488, 8.605, 18.745], [6.265, 7.987, 15.898], [6.144, 7.31, 19.249], [4.452, 0.637, 21.019], [9.552, 5.906, 17.262], [0.954, 3.513, 18.687], [4.452, 9.671, 22.416], [0.952, 0.638, 21.019], [0.952, 4.418, 22.406], [8.023, 3.318, 18.644], [4.454, 8.417, 20.832], [6.176, 0.712, 17.574], [7.95, 4.417, 22.404], [2.782, 4.568, 18.911], [2.702, 0.321, 22.837], [6.257, 9.818, 19.069], [7.176, 9.508, 16.749], [6.34, 4.435, 18.881], [2.704, 7.007, 21.313], [9.698, 3.125, 22.779], [9.82, 2.027, 19.118], [9.354, 5.704, 15.045], [4.596, 3.493, 18.745], [0.872, 8.661, 18.645], [9.705, 8.377, 22.789], [7.835, 8.502, 18.687], [7.702, 7.062, 17.158], [0.248, 7.87, 16.605], [7.953, 5.892, 21.021], [9.701, 1.756, 21.308], [4.482, 10.005, 17.272], [9.704, 7.008, 21.314], [2.704, 5.566, 22.834], [2.761, 9.741, 19.119], [1.156, 10.165, 17.357], [9.713, 7.264, 19.034], [2.634, 2.034, 19.183], [2.703, 3.126, 22.771], [0.947, 3.165, 20.822], [9.703, 0.32, 22.841], [2.702, 1.754, 21.302], [7.952, 3.165, 20.819], [4.52, 2.035, 17.353], [9.702, 5.566, 22.834], [0.954, 5.89, 21.02], [1.0, 5.132, 17.188], [0.952, 8.416, 20.832], [9.886, 0.804, 17.332], [0.952, 9.672, 22.415], [6.203, 7.008, 21.312], [6.201, 3.123, 22.773], [2.835, 0.706, 17.674], [9.502, 9.772, 18.612], [9.519, 8.135, 14.184], [4.453, 5.89, 21.015], [2.702, 8.378, 22.786], [4.555, 4.784, 13.34], [8.325, 4.323, 16.92], [3.078, 8.396, 12.201], [1.581, 2.042, 15.183], [2.927, 0.958, 11.026], [8.819, 3.974, 15.241], [5.987, 3.139, 10.264], [4.683, 7.325, 17.006], [2.899, 0.292, 12.893], [6.76, 4.586, 11.514], [4.767, 3.189, 15.857], [6.176, 5.933, 17.917], [3.172, 3.188, 14.738], [2.677, 4.601, 13.858], [9.711, 4.581, 18.929], [7.104, 7.05, 14.384], [4.496, 0.348, 14.323]]}, "structure_after_r2SCAN": {"cell_angstrom": [10.5, 10.5, 28.0], "elements": "Si O O O O O Si Si Si O O Si O O O O Si O Si O O Si Si O O O Si O O Si O O Si Si O Si O Si O O Si Si Si O O O O O Si O O O O O O O O O Si O O O Si O Si O Si O O O Si O Hf Hf Hf O O O O O O O O O O O O Hf Hf Hf O O Hf Hf Hf O Hf Hf O Hf Hf O O O O O Hf O O O Hf Hf O Hf O O O Hf O Hf O O O O O O O O Hf O O O O O O Hf Hf Hf O Hf O O O O O O O Li Li Li Li O O O Li Li O Mo O O Mo", "tags": "11100010111010010101100000010100011110001100100101010010101101101001010122221122211221111112112221212121112211112111221221111222221221212221112211111111111111111", "positions_angstrom": [[8.532, 4.931, 11.36], [8.874, 5.238, 9.809], [3.931, 0.546, 9.54], [1.648, 9.165, 5.537], [3.771, 7.743, 5.159], [7.476, 1.032, 5.8], [0.386, 2.9, 12.258], [8.667, 5.42, 8.214], [8.822, 6.625, 13.939], [9.57, 3.712, 11.719], [4.325, 4.096, 10.817], [5.131, 8.196, 5.946], [1.126, 2.056, 16.873], [7.151, 5.95, 8.094], [3.136, 3.356, 7.103], [8.826, 6.138, 12.347], [9.757, 3.975, 6.191], [10.072, 10.178, 15.379], [4.71, 3.02, 7.075], [6.48, 1.082, 10.206], [2.075, 4.346, 9.272], [0.182, 9.459, 6.153], [2.316, 7.725, 5.856], [6.136, 0.165, 7.823], [9.752, 8.157, 5.816], [8.655, 4.036, 7.38], [6.038, 0.501, 6.263], [1.756, 2.787, 11.263], [9.465, 2.635, 5.386], [2.649, 4.113, 10.767], [4.958, 1.707, 6.137], [1.26, 6.576, 5.436], [10.224, 6.617, 6.001], [4.478, 8.039, 11.192], [1.02, 3.548, 13.609], [5.304, 5.066, 11.81], [0.638, 9.536, 11.998], [5.891, 5.716, 7.105], [1.317, 1.88, 8.404], [0.708, 3.971, 6.908], [5.318, 1.005, 9.012], [2.078, 9.343, 12.833], [0.189, 0.71, 8.563], [9.818, 6.382, 7.573], [5.795, 1.184, 15.106], [0.458, 9.828, 7.729], [9.933, 0.17, 5.438], [5.236, 6.626, 11.511], [9.016, 1.282, 6.154], [5.145, 9.072, 14.448], [6.062, 6.858, 5.931], [10.29, 0.458, 10.079], [9.345, 1.273, 7.774], [4.539, 5.926, 7.996], [3.701, 7.732, 9.801], [2.402, 7.455, 7.466], [10.293, 1.416, 12.501], [9.585, 5.311, 5.263], [9.924, 0.081, 11.619], [8.277, 10.269, 11.685], [4.741, 8.423, 7.517], [5.747, 9.094, 11.099], [0.196, 8.703, 15.13], [5.104, 2.772, 8.619], [6.607, -0.028, 11.451], [5.697, 9.625, 5.44], [1.774, 3.389, 7.973], [2.345, 5.163, 11.97], [5.662, 4.224, 6.505], [2.635, 5.77, 14.941], [3.788, 7.325, 8.273], [5.744, 0.658, 12.62], [4.63, 4.243, 22.225], [8.13, 9.496, 22.243], [6.38, 1.579, 21.128], [8.13, 0.464, 20.851], [2.787, 7.122, 18.661], [1.632, 8.8, 14.287], [6.381, 8.201, 22.613], [4.631, 2.99, 20.64], [8.134, 8.245, 20.658], [8.166, 1.532, 17.043], [3.211, 0.563, 15.278], [6.378, 5.39, 22.658], [6.376, 0.145, 22.664], [6.436, 1.811, 19.014], [4.604, 4.518, 16.84], [3.074, 5.698, 17.214], [4.665, 8.451, 18.581], [6.428, 7.842, 15.755], [6.323, 7.153, 19.063], [4.63, 0.463, 20.843], [9.717, 5.749, 17.127], [1.122, 3.353, 18.526], [4.629, 9.497, 22.24], [1.129, 0.464, 20.844], [1.13, 4.245, 22.231], [8.171, 3.163, 18.491], [4.632, 8.243, 20.657], [6.35, 0.559, 17.405], [8.128, 4.243, 22.229], [2.953, 4.413, 18.765], [2.88, 0.147, 22.661], [6.435, 9.667, 18.898], [7.34, 9.368, 16.571], [6.498, 4.287, 18.768], [2.881, 6.833, 21.138], [9.876, 2.951, 22.604], [9.991, 1.868, 18.946], [9.498, 5.537, 14.9], [4.77, 3.342, 18.589], [1.04, 8.514, 18.495], [9.883, 8.204, 22.614], [8.006, 8.349, 18.529], [7.882, 6.933, 16.979], [0.392, 7.718, 16.462], [8.13, 5.719, 20.845], [9.879, 1.582, 21.132], [4.656, 9.851, 17.103], [9.881, 6.834, 21.139], [2.882, 5.392, 22.658], [2.937, 9.585, 18.953], [1.315, 10.014, 17.203], [9.885, 7.098, 18.867], [2.793, 1.879, 19.009], [2.881, 2.952, 22.596], [1.125, 2.991, 20.647], [9.881, 0.146, 22.665], [2.88, 1.58, 21.127], [8.129, 2.991, 20.643], [4.688, 1.88, 17.199], [9.88, 5.392, 22.659], [1.131, 5.716, 20.844], [1.166, 4.968, 17.031], [1.13, 8.242, 20.657], [10.048, 0.655, 17.19], [1.13, 9.498, 22.239], [6.38, 6.834, 21.137], [6.379, 2.949, 22.598], [3.006, 0.543, 17.522], [9.674, 9.616, 18.456], [9.66, 7.996, 14.066], [4.631, 5.716, 20.84], [2.88, 8.204, 22.611], [4.671, 4.764, 13.264], [8.392, 4.238, 16.799], [3.209, 8.313, 12.177], [1.739, 1.915, 15.061], [2.977, 0.933, 11.025], [8.81, 3.853, 15.139], [6.098, 3.084, 10.244], [4.853, 7.177, 16.836], [2.973, 0.219, 12.807], [6.863, 4.503, 11.47], [4.906, 3.038, 15.728], [6.362, 5.762, 17.739], [3.324, 3.094, 14.582], [2.789, 4.523, 13.778], [9.873, 4.415, 18.756], [7.24, 6.89, 14.23], [4.627, 0.229, 14.224]]}, "run_times": ["melt and quench of 2 cells with the learned potential PET-MAD, 64 runs (161 atoms): 2,026 to 5,312 s each on 4 vCPUs (AMD EPYC, Intel Xeon).", "r²SCAN relaxation, 128 runs (161 atoms): 101 to 1,311 s each on 16 vCPUs (AMD EPYC, Intel Xeon).", "HSE06 single point, 4 runs (161 atoms): 416 to 1,036 s each on 16 vCPUs (AMD EPYC, Intel Xeon)."]}